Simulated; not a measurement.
{"formula": "La2IrCu3Sn4", "space_group": "P-4m2", "property": "Mössbauer parameters", "of": {"nucleus": "193Ir"}, "method": {"name": "r²SCAN", "program": "dft", "known_error": "These runs use's own PAW data, which differ from the ground state's."}, "notes": ["Spin–orbit coupling is left out, which can move the gradients at and beside Ir and Sn. In our tests it moved some heavy elements' by next to nothing, and Bi's in Bi₂Se₃ by over half."], "values": {"sites": {"Ir": {"isomer_shift_mm_per_s": -0.27, "quadrupole_splitting_mm_per_s": -1.69, "Vzz_1e21_V_per_m2": -10.9, "asymmetry": 0, "Vzz_axis": "along c"}}}, "structure": {"cell": {"a": 4.525, "c": 10.586}, "sites": [["La", "2g", 0, 0.5, 0.2381], ["Ir", "1a", 0, 0, 0], ["Cu", "1b", 0.5, 0.5, 0], ["Cu", "2g", 0, 0.5, 0.6316], ["Sn", "1c", 0.5, 0.5, 0.5], ["Sn", "1d", 0, 0, 0.5], ["Sn", "2g", 0, 0.5, 0.8724]], "relaxed_in": "r²SCAN", "starting_structure": "a calculated one from the Alexandria database"}, "ground_state": {"method": "r²SCAN", "program": "dft", "energy_above_hull_meV_per_atom": 54, "magnetic_order": "none"}, "notes_on_the_results": {"notes": ["The parameters are for atoms at rest. Velocities are for the γ ray of 73 keV. The splitting has the sign of eQVzz, for the ground level's tabulated quadrupole moment Q of +751 mb (Stone, IAEA, INDC(NDS)-0833, 2021).", "By Löwdin's projections in the DFT code, Ir's d orbitals hold 8.23 electrons, and dxy + dx²−y² − (dxz + dyz)/2 − dz² is −0.04, with z along the axis of Vzz. These counts move charge from anions to cations, so they compare only between sites with like neighbours, and to about 0.03 electron. A positive imbalance makes Vzz more positive, but uneven p orbitals, which aren't counted, often outweigh it.", "The isomer shift is against Ir metal, from the density at the nucleus by a straight line that is fitted to the measured shifts of 7 sites. So few sites make the known error itself unsure, and five of them are complex ions, which we calculated in salts of our own choice."]}, "run_times": {"this_property": ["r²SCAN single point with electric field gradients (10 atoms, 1,960 k-points): 4.1 min on 4 vCPUs (Intel Xeon).", "r²SCAN single point with electric field gradients on a coarser k-mesh as a check (10 atoms, 864 k-points): 80 s on 4 vCPUs (Intel Xeon).", "r²SCAN single point (10 atoms, 384 k-points): 44 s on 4 vCPUs (AMD EPYC).", "Together these used 25 vCPU-minutes."]}}